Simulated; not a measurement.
{"formula": "Cu3Au", "space_group": "Pm-3m", "property": "sound speeds, the Debye temperature, and rough estimates of the thermal conductivity", "method": {"name": "Christoffel's equation for sound, starting from the crystal as relaxed in r²SCAN", "program": "dft", "run_in": "r²SCAN", "by_quantity": ["Debye temperature, longitudinal speed of sound, transverse speed of sound: r²SCAN, from the elastic constants"], "in_general": "The elastic constants, from strained cells in the ground state's own method, give the speeds and the Debye temperature. Cahill's model gives the conductivity of a glass, and Slack's formula a rough one for the crystal, with no scattering calculated and the anharmonicity guessed from Poisson's ratio. In our test on 51 measured crystals, with r²SCAN's elastic constants, Slack's was typically off by a factor of 2.6, either way. The ground state's own program gives the stresses. Our own scripts fit the elastic constants to them, and apply the published formulas."}, "structure": {"cell": {"a": 3.734}, "sites": [["Cu", "3c", 0, 0.5, 0.5], ["Au", "1a", 0, 0, 0]], "relaxed_in": "r²SCAN", "starting_structure": "a measured one from the Crystallography Open Database"}, "values": {"longitudinal_sound_speed_of_a_polycrystal_in_km/s": 4.31, "shear_sound_speed_of_a_polycrystal_in_km/s": 2.04, "Debye_mean_of_the_sound_speeds_in_km/s": 2.27, "highest_sound_speed_in_any_direction_in_km/s": 4.59, "lowest_sound_speed_in_any_direction_in_km/s": 1.56, "acoustic_impedance_of_a_polycrystal_in_MRayl": 53.3, "Debye_temperature_from_the_elastic_constants_in_K": 287, "least_lattice_thermal_conductivity_at_300_K_by_Cahill's_model_in_W/(m_K)": 0.78, "lattice_thermal_conductivity_at_300_K_by_Slack's_formula_in_W/(m_K)": null}, "notes_on_the_results": {"notes": ["Sound, from the elastic constants by the DFT code's r²SCAN: in a polycrystal 4.31 km/s lengthwise and 2.04 in shear, from a bulk modulus of 161 GPa, a shear modulus of 51.5 GPa and a density of 12.36 g/cm³. Its acoustic impedance is 53.3 MRayl.", "The three waves' speeds in km/s are 4.04, 2.45 and 2.45 along a. Over all directions they range from 1.56 to 4.59.", "Debye temperature: 287 K, from a mean speed of 2.27 km/s, which is over the single crystal's directions and weights the slowest waves most.", "Cahill's model gives 0.78 W/(m K) at 300 K for the conductivity that its lattice would have as a glass, which is roughly the least that it could have.", "In r²SCAN it is a metal, whose electrons carry and scatter heat, so Slack's estimate is left out."]}, "run_times": {"this_calculation": ["r²SCAN relaxation in a fixed cell for the elastic constants, 2 runs (4 atoms, 20×20×20 k-mesh, 1 step): 18 to 31 s each on 16 vCPUs (AMD EPYC)."]}}